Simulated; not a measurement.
{"material": "amorphous Ge₂₃Se₇₇", "nominal_atomic_percent": {"Ge": 23.0, "Se": 77.0}, "how_its_cells_were_made": "A learned potential (a NEP) cooled 6 melts of about 100 atoms (starting temperature 1200 K) at 0.7 K/ps, under 0.3 GPa, and another, PET-MAD, annealed them. VASP, in r²SCAN+rVV10 without spin, then relaxed each glass's atoms and volume at 0 K. The melts were cooled under a load, which was chosen to bring six trial glasses near their measured densities. So fast a quench leaves more disorder than a real glass has, and the composition may really crystallise or unmix.", "cell": "Number 6 of 6. One cell's values scatter about the glass's.", "atoms_in_the_cell": {"Ge": 23, "Se": 77}, "structure": {"method": "A learned potential's quench, last relaxed in r²SCAN+rVV10 by our DFT code.", "cubic_cell_side_angstrom": 14.654, "positions_angstrom": {"Ge": [[13.64, 13.84, 6.0], [6.88, 13.84, 4.5], [6.79, 1.32, 1.78], [0.96, 2.13, 13.79], [3.68, 9.23, 8.92], [5.02, 1.69, 8.52], [12.89, 7.74, 5.63], [0.83, 7.13, 4.15], [10.38, 5.41, 3.85], [9.57, 10.54, 13.42], [11.68, 14.6, 8.74], [5.59, 12.42, 1.64], [13.22, 13.75, 14.51], [11.43, 12.26, 11.65], [4.13, 6.81, 2.99], [6.34, 8.01, 8.1], [3.29, 10.58, 14.46], [1.99, 10.58, 11.72], [10.73, 3.27, 9.39], [0.32, 7.89, 10.0], [3.66, 2.61, 11.59], [7.36, 4.58, 8.47], [11.47, 11.9, 1.61]], "Se": [[3.14, 13.47, 8.02], [1.78, 1.16, 11.8], [2.1, 12.31, 13.33], [2.83, 3.12, 0.29], [6.02, 8.11, 2.38], [5.23, 7.95, 10.21], [3.26, 12.84, 2.1], [12.56, 8.91, 7.72], [9.78, 1.08, 9.54], [11.4, 14.46, 6.4], [9.67, 10.43, 1.15], [3.0, 7.73, 4.85], [8.65, 3.96, 0.48], [8.58, 8.74, 8.13], [11.63, 10.02, 12.39], [7.95, 8.89, 12.73], [13.88, 3.74, 13.32], [9.28, 7.04, 13.14], [6.97, 5.08, 10.76], [4.77, 4.54, 3.48], [4.99, 9.62, 6.99], [6.09, 5.92, 7.02], [2.7, 7.11, 1.12], [10.62, 7.45, 5.03], [8.35, 3.38, 11.59], [11.38, 5.16, 1.67], [6.63, 13.65, 6.87], [5.66, 10.79, 14.57], [1.47, 2.74, 3.33], [2.92, 8.78, 12.96], [0.51, 0.97, 6.31], [14.1, 9.06, 4.06], [13.3, 3.96, 2.41], [14.49, 12.09, 7.4], [13.65, 1.18, 9.33], [10.6, 4.11, 11.62], [2.93, 3.93, 4.79], [1.76, 8.09, 8.11], [11.16, 3.64, 5.27], [12.83, 3.11, 8.26], [3.69, 3.46, 9.39], [0.89, 5.92, 2.08], [9.68, 4.91, 7.99], [13.79, 13.13, 3.75], [3.89, 0.7, 6.69], [6.77, 14.05, 0.41], [5.35, 0.83, 3.64], [5.66, 1.39, 12.01], [8.52, 6.27, 0.66], [3.46, 4.43, 13.09], [1.58, 0.58, 4.24], [13.16, 13.83, 12.15], [6.37, 3.14, 0.28], [7.35, 7.56, 4.21], [14.31, 5.86, 5.79], [9.23, 12.7, 12.45], [3.49, 11.29, 10.05], [7.97, 5.3, 3.85], [2.66, 10.56, 2.09], [14.52, 10.08, 10.86], [11.82, 11.75, 3.96], [13.61, 11.54, 0.62], [9.08, 14.34, 3.7], [12.86, 7.12, 9.21], [8.13, 10.87, 9.04], [12.26, 2.3, 3.67], [1.23, 6.31, 11.54], [5.31, 14.63, 10.15], [11.67, 12.3, 9.29], [11.13, 14.14, 0.89], [0.24, 0.55, 0.75], [6.52, 11.63, 3.67], [1.98, 12.13, 6.47], [14.43, 4.44, 11.16], [8.88, 1.86, 2.78], [7.06, 2.41, 7.6], [8.66, 12.52, 7.47]]}}, "density": {"method": "The volume that VASP's r²SCAN+rVV10 gave after the learned potential's quench.", "known_error": "It was about 4% under the measured density in 32 chalcogenide glasses and films.", "g_per_cm3": 4.09}, "thermal_conductivity": {"method": "Calculated by the harmonic theory of Allen and Feldman, in r²SCAN+rVV10 without spin, by our plane-wave PAW DFT code. That relaxed the cell's atoms again at its volume, to 0.003 eV/Å, and found its force constants by perturbation theory, at 300 eV and Γ. They were interpolated to 4×4×4 wavevectors, with the long-ranged forces of the Born charges. A mode's diffusivity sums its couplings to the others by the heat flux, and we gave that sum's delta function a Gaussian's standard deviation of 0.39 meV, which is four spacings of the lower half of the modes. The modes have Bose–Einstein statistics, and the structure is frozen at every temperature. Anharmonicity, the long free paths of sound waves, any electrons' heat and a film's interfaces are left out.", "known_error": "It usually reads low, and it failed its check on changes. For about 35 chalcogenide glasses and films at room temperature, it gave a median of about 0.75 of the measured value, and 0.6 to 1.15 for eight in ten. Most bulk selenides read about 0.7, as did Ge₂Sb₂Te₅, the best-measured film, while one laboratory's films and two Te-rich glasses mostly read high. It followed the changes among bulk Ge–Ga–Se glasses, but among like tellurides it did worse than assuming none. Other temperatures are unchecked, and many such glasses soften or crystallise below 600 K.", "cautions": ["Some of these results are doubtful; see the notes after them."], "at_300_k_w_per_m_k": 0.134, "along_x_y_and_z_at_300_k_w_per_m_k": [0.14, 0.125, 0.136], "by_temperature_w_per_m_k": {"100 K": 0.12, "150 K": 0.127, "200 K": 0.131, "250 K": 0.133, "300 K": 0.134, "400 K": 0.135, "500 K": 0.135, "600 K": 0.136}, "notes_on_the_results": {"cautions": ["In this cell, some interpolated modes away from Γ are imaginary, and are left out."]}}, "dielectric_response": {"method": "Perturbation theory in r²SCAN+rVV10 by our DFT code, on one shifted k-point, with the ions' part from the harmonic modes at Γ. One soft mode can dominate that part in a cell.", "known_error": "These weren't checked against measurements, and defect levels in a quenched cell's gap can inflate them. In 99 chalcogenide cells the electronic constant was a median 6% above that of a method in VASP, and the static one 9%.", "electronic_dielectric_constant": 6.32, "static_dielectric_constant": 8.31, "mean_born_charges_e": {"Ge": 2.35, "Se": -0.7}}, "run_times": ["r²SCAN+rVV10 relaxation, perturbation theory with a field and Allen–Feldman sums in our DFT code (100 atoms): 1,098 s on 16 vCPUs (AMD EPYC)."]}